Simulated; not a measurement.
{"formula": "C15H11BrO", "space_group": "P-1", "property": "orbital make-up of the electronic states", "method": {"name": "r²SCAN+rVV10, with Löwdin's projections of the states", "program": "our DFT code", "known_error": "In our tests on 61 crystals, our DFT code and VASP agreed within 0.05 eV on a centre and 1 point on a share nine times in ten, but another choice of orbitals often changes a share by 10 to 60% of itself, and typically moves a centre by 0.1 eV, or by 0.3 for an early metal's d and 0.7 for a metal's p."}, "notes": ["Our DFT code projects the states on free atoms' orbitals, made orthogonal by Löwdin's method, and our own script averages over energy, so counts and shares are approximate.", "A shell's centre is the mean energy of the middle 80% of its filled states, over all its element's atoms, and its marks are the means around their 10% and 90% points. Its count includes its share of the bonds, so a formally empty shell has one too.", "What a shell has below the lowest energy that is counted, as in the 2s bands of N, O and F, is left out, so its count can be short.", "Energies are from the valence-band top, and states are counted down to −12 eV. A shell may have gaps between its marks, so its centre is a mean and needn't be a level. Weight in a distant band can pull a mark far out, and the centre too.", "The shares of the highest filled and the lowest empty state are means over any states that are degenerate with them. Those within 0.3 eV can differ, since a flatter band nearby can outweigh that state.", "The rest of the states lies in shells that aren't named, such as most elements' outer s, or in no orbital, as between the atoms.", "These states are calculated without spin–orbit coupling, which would split Br 4p.", "The remaining notes are on the crystal's structure and ground state.", "In a crystal of molecules, the gap in r²SCAN+rVV10 was typically 35 to 45% narrower than by G₀W₀ in our tests."], "structure": {"cell": {"a": 5.8, "b": 7.485, "c": 13.227, "alpha": 80.92, "beta": 89, "gamma": 86.49}, "sites": [["C", "2i", 0.0064, 0.1553, 0.1727], ["C", "2i", 0.014, 0.7859, 0.5509], ["C", "2i", 0.0745, 0.1661, 0.3496], ["C", "2i", 0.0742, 0.8022, 0.7344], ["C", "2i", 0.0968, 0.2779, 0.6168], ["C", "2i", 0.1572, 0.2585, 0.5201], ["C", "2i", 0.1731, 0.3084, 0.7956], ["C", "2i", 0.2282, 0.0799, 0.161], ["C", "2i", 0.245, 0.331, 0.6926], ["C", "2i", 0.2985, 0.0909, 0.339], ["C", "2i", 0.3105, 0.3575, 0.8703], ["C", "2i", 0.3727, 0.0466, 0.2453], ["C", "2i", 0.4061, 0.5442, 0.2587], ["C", "2i", 0.459, 0.4046, 0.6667], ["C", "2i", 0.4798, 0.5668, 0.1569], ["H", "2i", 0.0087, 0.2505, 0.8165], ["H", "2i", 0.0794, 0.7503, 0.3591], ["H", "2i", 0.2469, 0.7428, 0.7254], ["H", "2i", 0.2431, 0.4847, 0.2794], ["H", "2i", 0.2512, 0.34, 0.9493], ["H", "2i", 0.2871, 0.048, 0.0874], ["H", "2i", 0.3331, 0.275, 0.4927], ["H", "2i", 0.3747, 0.5224, 0.0996], ["H", "2i", 0.4147, 0.0652, 0.4036], ["H", "2i", 0.4551, 0.0138, 0.7631], ["H", "2i", 0.4809, 0.5779, 0.412], ["O", "2i", 0.2226, 0.7815, 0.5321], ["Br", "2i", 0.1888, 0.7998, 0.9441]], "relaxed_in": "r²SCAN+rVV10", "starting_structure": "a measured one from the Crystallography Open Database"}, "values": {"filled_shells": {"C 2p": {"electrons_per_atom": 2.8, "centre_eV": -4.59, "lower_mark_eV": -9.3, "upper_mark_eV": -0.8}, "H 1s": {"electrons_per_atom": 0.7, "centre_eV": -5.61, "lower_mark_eV": -9.5, "upper_mark_eV": -2.9}, "O 2p": {"electrons_per_atom": 4.6, "centre_eV": -2.9, "lower_mark_eV": -6.3, "upper_mark_eV": -0.3}, "Br 4p": {"electrons_per_atom": 5.0, "centre_eV": -2.36, "lower_mark_eV": -5.5, "upper_mark_eV": -0.7}}, "shares_within_0.3_eV_of_the_valence_band_top_percent": {"C 2p": 67, "O 2p": 28, "Br 4p": 3, "the rest": 2}, "shares_within_0.3_eV_of_the_conduction_band_bottom_percent": {"C 2p": 80, "O 2p": 16, "H 1s": 1, "the rest": 4}, "shares_of_the_highest_filled_state_percent": {"C 2p": 87, "O 2p": 10, "Br 4p": 2, "the rest": 1}, "shares_of_the_lowest_empty_state_percent": {"C 2p": 78, "O 2p": 17, "H 1s": 1, "the rest": 4}}, "ground_state": {"method": "r²SCAN+rVV10", "program": "our DFT code", "energy_above_hull_meV_per_atom": 209, "magnetic_order": "none"}, "run_times": {"this_property": ["Our DFT code, r²SCAN+rVV10 single point with density of states (56 atoms, 60 k-points, 400-point k-mesh for the density of states): 2.3 min on 16 vCPUs (AMD EPYC)."]}}